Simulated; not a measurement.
{"formula": "Ag3Zr3S8", "space_group": "R-3m", "property": "plasma frequency and Fermi velocity", "method": {"name": "r²SCAN", "program": "The DFT code and BoltzTraP2 26.3.1", "known_error": "In our tests on 28 metals, its plasma frequencies missed the measured ones by 13% in the median and were mostly too high, most of all in the magnets Fe and FeSn, at 1.7 and 2.6 times the measured."}, "notes": ["BoltzTraP2 interpolated the bands from 189 irreducible k-points. The sums over the Fermi surface are at 300 K, without spin–orbit coupling. The plasma frequency is Drude's, unscreened. All electrons are taken to have one mean free path λ, which isn't calculated. Correlations that make electrons heavier are left out."], "values": {"plasma_frequency_eV": 1.67, "rms_fermi_velocity_1e5_m_per_s": 2.57, "resistivity_times_mean_free_path_1e-16_ohm_m2": 47.6, "lowest_plasma_frequency_eV": 1.51, "highest_plasma_frequency_eV": 1.94, "resistivity_times_mean_free_path_along_best_axis_1e-16_ohm_m2": 38.0, "resistivity_times_mean_free_path_along_worst_axis_1e-16_ohm_m2": 54.4}, "structure": {"cell": {"a": 7.585, "c": 18.814}, "sites": [["Ag", "3a", 0, 0, 0], ["Ag", "6c", 0, 0, 0.3785], ["Zr", "9d", 0.5, 0, 0.5], ["S", "6c", 0, 0, 0.2427], ["S", "18h", 0.1555, 0.8445, 0.0907]], "relaxed_in": "r²SCAN", "starting_structure": "a calculated one from the Alexandria database"}, "ground_state": {"method": "r²SCAN", "program": "dft", "energy_above_hull_meV_per_atom": 34, "magnetic_order": "none"}, "notes_on_the_results": {"notes": ["The plasma frequency is 1.51 eV in the ab plane and 1.94 along c, with a root mean square of 1.67. On their own k-mesh, these sums have 0.36 states per eV and atom at the Fermi level.", "The resistivity times λ is 54.4 × 10⁻¹⁶ Ω m² in the ab plane and 38.0 along c, with a harmonic mean of 47.6."]}, "run_times": {"this_property": ["r²SCAN single point with band energies, 5 runs (14 atoms, 196 k-points): from 9 s (bands at 32 k-points) to 33 s (bands at 320 k-points) on 16 vCPUs (Intel Xeon), summing to 98 s.", "BoltzTraP2, band interpolation and Boltzmann transport, 3 runs (14 atoms, 5 bands): from 1 s (189 irreducible k-points) to 2 s (85 irreducible k-points) on 4 vCPUs (AMD EPYC), summing to 5 s.", "Together these used 26 vCPU-minutes."]}}